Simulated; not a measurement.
{"formula": "CoSe", "space_group": "P6_3/mmc", "property": "plasma frequency and Fermi velocity", "method": {"name": "r²SCAN", "program": "The DFT code and BoltzTraP2 26.3.1", "known_error": "In our tests on 28 metals, its plasma frequencies missed the measured ones by 13% in the median and were mostly too high, most of all in the magnets Fe and FeSn, at 1.7 and 2.6 times the measured."}, "notes": ["BoltzTraP2 interpolated the bands from 4275 irreducible k-points. The sums over the Fermi surface are at 300 K, without spin–orbit coupling. The plasma frequency is Drude's, unscreened. All electrons are taken to have one mean free path λ, which isn't calculated. Correlations that make electrons heavier are left out.", "These are the figures of the magnetic order that is given, and can change much with that order.", "The remaining notes are on the crystal's structure and ground state.", "A real form can lie above another if it is made at high pressure or temperature. DFT can also misrank two forms, as r²SCAN puts rutile above anatase, and hcp Co above bcc.", "A non-collinear magnetic order, of which none was calculated, may be lower.", "Without a U, r²SCAN can turn an insulating sulfide or selenide with moments into a metal, as r²SCAN did GaV₄S₈ in our tests, though most such metals had no gap in HSE06 either.", "r²SCAN can give a metal moments that are too large, or that the real one lacks, and can choose the wrong order."], "structure": {"cell": {"a": 3.737, "c": 5.175}, "sites": [["Co", "2a", 0, 0, 0], ["Se", "2c", "1/3", "2/3", 0.25]], "relaxed_in": "r²SCAN", "starting_structure": "a calculated one from the Materials Project"}, "values": {"plasma_frequency_eV": 5.37, "rms_fermi_velocity_1e5_m_per_s": 5.84, "resistivity_times_mean_free_path_1e-16_ohm_m2": 11.0, "lowest_plasma_frequency_eV": 4.69, "highest_plasma_frequency_eV": 6.52, "resistivity_times_mean_free_path_along_best_axis_1e-16_ohm_m2": 7.34, "resistivity_times_mean_free_path_along_worst_axis_1e-16_ohm_m2": 14.8, "spin_polarisation_of_current_percent": 73}, "ground_state": {"method": "r²SCAN", "program": "dft", "energy_above_hull_meV_per_atom": 85, "magnetic_order": "ferromagnetic"}, "notes_on_the_results": {"notes": ["The plasma frequency is 4.69 eV in the ab plane and 6.52 along c, with a root mean square of 5.37.", "The resistivity times λ is 14.8 × 10⁻¹⁶ Ω m² in the ab plane and 7.34 along c, with a harmonic mean of 11.0.", "The mean plasma frequency is 5.00 eV for the majority spin and 1.96 eV for the minority spin, which add in squares. In these sums the two spins have 0.27 and 0.24 states per eV and atom, with root-mean-square velocities of 7.49 and 3.10 × 10⁵ m/s. With one relaxation time, the current's spin polarisation is 73%, in favour of the majority spin.", "The remaining notes are on the crystal's structure and ground state.", "The crystal lies 85 meV per atom above another structure of this formula, one built by analogy with a form of MnSe, in space group F-43m."]}, "run_times": {"this_property": ["r²SCAN single point with band energies, 13 runs (4 atoms, 5,200 k-points, spin-polarised): from 9 s (bands at 100 k-points) to 18 s (bands at 780 k-points) on 16 vCPUs, summing to 3.0 min.", "BoltzTraP2, band interpolation and Boltzmann transport, 4 runs (4 atoms, 6 bands): from 8 s (100 irreducible k-points) to 28 s (1,560 irreducible k-points) on 4 vCPUs (AMD EPYC), summing to 59 s.", "BoltzTraP2, band interpolation and Boltzmann transport (4 atoms, 6 bands, 4,275 irreducible k-points): 97 s on 32 vCPUs (AMD EPYC).", "Together these used 1.7 vCPU-hours."]}}